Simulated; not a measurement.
{"formula": "Fe3O2(O2)3", "space_group": "R-3m", "property": "relaxed structure and formation energy", "method": {"name": "r²SCAN+U (U = 2.5 eV on Fe)", "program": "dft", "known_error": "On oxides and halides with a U in our tests, it missed measured formation enthalpies by 0.03 eV per atom and volumes by 1% on average. Its competing phases and elements may have used one too. Put on one zero, their energies agreed within 0.13 meV per atom in nine of ten, but about one magnetic run in fifty ended in another state."}, "notes": ["A learned potential took the relaxation's first steps, and DFT finished it. No distortion of lower symmetry was looked for, except any that an order of spins or orbitals brings, so the crystal may be unstable against one.", "The hull is built from a list of measured and predicted phases of these elements, in the same method. Most of those were relaxed by a learned potential and then loosely by DFT, which in a few left the potential's cell as it was.", "The energies of the metals with a U, and of O₂, F₂ and Cl₂, each have a shift that is fitted to measured formation enthalpies.", "A label such as O1 counts that element's sites, in the structure's order.", "The formation energy is relative to Fe's fitted energy and O₂'s fitted energy.", "Our list of phases has no other structure of this formula, so none was compared.", "A non-collinear magnetic order, of which none was calculated, may be lower.", "r²SCAN+U can choose the wrong magnetic order, or give one to a crystal that really has none."], "caution": "Some of these results are doubtful; see the notes after them.", "values": {"formation_energy_eV_per_atom": -0.904, "energy_above_hull_meV_per_atom": 257, "band_gap_eV": 0.0, "states_at_fermi_level_per_eV_per_atom": 0.06, "unenhanced_sommerfeld_coefficient_mJ_per_K2_per_mol_of_atoms": 0.14, "density_g_per_cm3": 4.12, "volume_Å3_per_atom": 10.83, "magnetic_order": "antiferromagnetic", "kind_of_order_is_decided_in_this_method": true, "net_moment_μB_per_formula_unit": 0.0, "dimensions_of_bonding": 3, "is_polar": false, "nearest_neighbours_Å": {"O–O": 1.38, "Fe–O": 1.93}, "neighbours": {"Fe": "6 O (2 at 1.93 and 4 at 2.08 Å) [FeO₆ octahedron, angles 78 to 102°]", "O1": "3 Fe at 1.93 Å", "O2": "1 O at 1.38 Å and 2 Fe at 2.08 Å"}, "shortest_distances_of_other_pairs_Å": {"Fe–Fe": 3.31}, "lowest_mixture_of_other_formulas": [{"formula": "Fe2O3", "space_group": "R-3c", "share_of_atoms": 0.682, "formation_energy_eV_per_atom": -1.703, "structure_is_from": "the Materials Project"}, {"formula": "O2", "share_of_atoms": 0.318}], "energy_above_that_mixture_meV_per_atom": 257}, "structure": {"cell": {"a": 6.617, "c": 9.422}, "sites": [["Fe", "9d", 0.5, 0, 0.5], ["O", "6c", 0, 0, 0.1368], ["O", "18f", 0.3956, 0, 0]], "relaxed_in": "r²SCAN+U (U = 2.5 eV on Fe)", "before_relaxation": {"source": "a calculated one, made by putting other elements into a structure from the Materials Project or the Crystallography Open Database and relaxing it with the learned potential PET-OMat", "space_group": "R-3m", "cell": {"a": 6.699, "c": 9.493}, "sites": [["Fe", "9d", 0.5, 0, 0.5], ["O", "6c", 0, 0, 0.1381], ["O", "18f", 0.3954, 0, 0]]}}, "notes_on_the_results": {"notes": ["The states at the Fermi level are averaged over about 0.1 eV. Its bands overlap so little that this average may be what gives it most of them, so they and the Sommerfeld coefficient are only rough.", "In its magnetic order, a distortion strains the crystal by up to 0.7% and shifts atoms by up to 0.02 Å, which is averaged out in the structure that is given. Before that averaging, 1/3 of Fe has 6 O (2 at 1.94, 2 at 2.06 and 2 at 2.08 Å) and 2/3 has 6 O at 1.90 to 2.10 Å.", "Occupations of the d shells' natural orbitals, out of 1 for each spin, with U = 2.5 eV on Fe: Fe, majority 1.00 × 2, 0.99 × 2, 0.98 and minority 0.27, 0.23, 0.15, 0.11, 0.09.", "The electrons with a U may settle in several states, and this is the lowest that a search found in this cell.", "Any gap is under 0.05 eV, as the valence and conduction bands touch or nearly do. They are at most 0.01 eV apart. The crystal's O₂ or O₃ groups have unpaired electrons, which r²SCAN+U spreads into a band. The superoxides of K, Rb and Cs are really insulators (Kováčik et al., 2012, arXiv:1206.1423), and this crystal may well be one too."]}, "run_times": {"relaxation_and_ground_state": ["r²SCAN+U single point, 8 runs: from 4 s (11 atoms, 108 k-points, spin-polarised) to 16 s (22 atoms, 24 k-points, spin-polarised, light settings) on 4 vCPUs, summing to 79 s.", "r²SCAN+U single point, 9 runs (spin-polarised): from 5 s (22 atoms, 128 k-points, light settings) to 42 s (22 atoms, 432 k-points) on 16 vCPUs (AMD EPYC), summing to 2.5 min.", "r²SCAN+U search for the lowest filling of the orbitals, 2 runs (spin-polarised, light settings): 15 s (11 atoms, 3×3×3 k-mesh) and 17 s (22 atoms, 16 k-points) on 4 vCPUs.", "r²SCAN+U relaxation (11 atoms, 400 k-points, spin-polarised, 6 steps): 25 s on 4 vCPUs (Intel Xeon 6975P-C).", "r²SCAN+U relaxation, 4 runs (spin-polarised): from 18 s (11 atoms, 400 k-points, 7 steps) to 78 s (22 atoms, 432 k-points, 4 steps) on 16 vCPUs (AMD EPYC), summing to 3.5 min.", "r²SCAN+U single point with band energies, 3 runs (22 atoms, 432 k-points, spin-polarised): from 37 s (bands at 30 k-points) to 75 s (bands at 266 k-points) on 16 vCPUs (AMD EPYC), summing to 2.5 min.", "Together these used 2.4 vCPU-hours."]}}